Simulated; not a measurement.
{"formula": "Ba3MgSb2O9", "space_group": "P6_3/mmc", "property": "electronic permittivity and Born charges", "method": {"name": "HSE06 perturbation theory, with the ions held, on the structure from r²SCAN", "program": "dft", "known_error": "In our tests of HSE06 on 19 crystals without moments, the electronic permittivity was typically 2% from the measured one, and at worst 35% too low."}, "notes": ["The indices and the reflectance, at normal incidence, hold well below the gap and above the vibrations, and the polarisability is by Clausius and Mossotti's relation. A single permittivity is a mean over directions, and the single index and the reflectance follow from the mean electronic permittivity. The principal indices are listed lowest first, and the birefringence is their spread.", "Tensors have x along a and y in the plane of a and b, and a Born tensor is that of the atom at its site's listed position, with a row for each direction of the field. An element's sites are numbered in the structure's order.", "The structure's stability wasn't tested in HSE06.", "The values leave out spin–orbit coupling.", "The remaining notes are on the crystal's structure and ground state.", "The gap in r²SCAN is typically 20 to 30% too narrow, by our tests."], "caution": "Some of these results are doubtful; see the notes after them.", "values": {"electronic_permittivity": 3.57, "refractive_index": 1.89, "principal_refractive_indices": [1.88, 1.88, 1.909], "birefringence": 0.03, "reflectance_below_the_gap": 0.095, "electronic_polarisability_Å3_per_formula_unit": 23.7, "electronic_permittivity_tensor": [[3.53, 0, 0], [0, 3.53, 0], [0, 0, 3.65]], "born_charges_e": [{"site": "Ba1", "mean": 2.7, "tensor": [[2.84, 0, 0], [0, 2.84, 0], [0, 0, 2.43]]}, {"site": "Ba2", "mean": 2.81, "tensor": [[2.84, 0, 0], [0, 2.84, 0], [0, 0, 2.77]]}, {"site": "Mg", "mean": 2.58, "tensor": [[2.56, 0, 0], [0, 2.56, 0], [0, 0, 2.62]]}, {"site": "Sb", "mean": 4.05, "tensor": [[3.75, 0, 0], [0, 3.75, 0], [0, 0, 4.64]]}, {"site": "O1", "mean": -2.08, "tensor": [[-1.73, 0, 0], [0, -2.13, 0], [0, 0, -2.38]]}, {"site": "O2", "mean": -2.13, "tensor": [[-1.88, 0, 0], [0, -2.38, -0.29], [0, -0.37, -2.12]]}]}, "structure": {"cell": {"a": 5.859, "c": 14.458}, "sites": [["Ba", "2b", 0, 0, 0.25], ["Ba", "4f", "1/3", "2/3", 0.0891], ["Mg", "2a", 0, 0, 0], ["Sb", "4f", "1/3", "2/3", 0.6512], ["O", "6h", 0.5184, 0.0368, 0.25], ["O", "12k", 0.1692, 0.3384, 0.5837]], "relaxed_in": "r²SCAN", "starting_structure": "a measured one from the Crystallography Open Database"}, "ground_state": {"method": "r²SCAN", "program": "dft", "energy_above_hull_meV_per_atom": 0, "magnetic_order": "none"}, "notes_on_the_results": {"notes": ["The field's k-mesh was a little too coarse. So HSE06's response is corrected by two thirds of the change that r²SCAN shows from that mesh to a converged one, since HSE06's electronic permittivity changed by about that share in our tests. Uncorrected, the mean electronic permittivity is 3.56."]}, "run_times": {"this_property": ["HSE06 single point (30 atoms, 9 k-points): 42 s on 16 vCPUs (AMD EPYC).", "HSE06 DFPT permittivity and Born charges with their ground state (30 atoms, 9 k-points): 6.0 min on 16 vCPUs (AMD EPYC).", "r²SCAN DFPT permittivity and Born charges with their ground state, 2 runs (30 atoms): 75 s (9 k-points) and 2.7 min (32 k-points, 72-point k-mesh for the field's response in a reduced basis) on 16 vCPUs.", "Together these used 2.8 vCPU-hours."]}}